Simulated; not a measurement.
{"formula": "MnTh2N3", "space_group": "Immm", "property": "magnetocrystalline anisotropy and orbital moments", "method": {"name": "r²SCAN with spin–orbit coupling, in the projected form, by second variation, summed by tetrahedra", "program": "dft", "known_error": "On 20 ferromagnetic metals in our tests, given their measured structures and orders, it had the measured easy direction for 16 and the anisotropy constant within a factor of two for 10, but another order can reverse its sign. r²SCAN has no unique form for spins that can tilt. On 60 random magnets with small cells, in the DFT code but with smearing, older PAW data and coarser k-meshes, the spin–orbit part in its multicollinear form, which we trust less, differed from the projected form's by a median of 21%, and had the other sign for 6. In the projected form, second variation came within 10% of self-consistent runs for 56 of the 58 of those that had both."}, "notes": ["With so heavy an element, second variation can be a third off a self-consistent result.", "The anisotropy is for 0 K, and includes the dipolar energy. We haven't tested the orbital moments against measurements.", "The remaining notes are on the crystal's structure and ground state.", "r²SCAN can give a metal moments that are too large, or that the real one lacks, and can choose the wrong order."], "structure": {"cell": {"a": 3.561, "b": 3.805, "c": 12.781}, "sites": [["Mn", "2a", 0, 0, 0], ["Th", "4i", 0, 0, 0.3546], ["N", "2d", 0.5, 0, 0.5], ["N", "4i", 0, 0, 0.1633]], "relaxed_in": "r²SCAN", "starting_structure": "a calculated one from the Materials Project"}, "values": {"anisotropy_constant_MJ_per_m3": 1.52, "anisotropy_energy_meV_per_magnetic_atom": 0.82, "easy_axis": "a", "hard_axis": "b", "direction_is_clear_of_the_k_point_error": true, "orbital_moments_μB": {"spins along a": {"Mn": 0.004}, "spins along c": {"Mn": 0.028}}}, "ground_state": {"method": "r²SCAN", "program": "dft", "energy_above_hull_meV_per_atom": 0, "magnetic_order": "antiferromagnetic"}, "notes_on_the_results": {"notes": ["In the calculated order, spins are parallel out to 3.56 Å, and opposed in all of the Mn–Mn pairs at 3.80 Å and in all at 5.21 Å. The real crystal's pattern can be another.", "Spin–orbit coupling is added to the collinear state by second variation. In r²SCAN the spin moments within atomic spheres are Mn ±2.39 μB.", "The easiest direction is a. Spins along c cost 0.82 meV per magnetic atom more, and along b, the hardest, 1.44. The barrier between the first two is K = 1.52 MJ/m³, to within about 0.04 from the k-points and how they are summed. The order has less symmetry than the crystal, and this is for the domain whose spins are reversed by the shortest step along [1 1 −1] and kept by that along [111].", "In meV per magnetic atom, the energy along c less that along a is made of +0.80 from spin–orbit coupling in second variation with smearing, +0.01 from removing the smearing and +0.01 from the dipolar fields between the atoms (without a sample's shape). Half the change in each element's spin–orbit energy is Mn +0.29, Th +0.47, N +0.00. That splits what two elements cause together equally between them, and would add up to the first part if second order were exact.", "Orbital moments are means over a site's atoms, projected on orthogonalised (Löwdin) atomic orbitals, in second variation, and positive where parallel to the atom's spin.", "The dipolar part is summed over the spin density of the run without spin–orbit coupling. It leaves out each atom's field on itself, taking an atom to be all the points that lie nearest to it. With touching spheres as the atoms, it would be +0.02 meV per magnetic atom, in place of +0.01.", "In its projected form, r²SCAN sees the spin density only along the direction that is being tested, so a tilt of the spins away from that direction has no exchange field.", "The finest k-mesh has 6,480 points. The directions' energies are summed on it by tetrahedra, which have no smearing but converge more slowly with the k-mesh. The density, the spin and orbital moments and the elements' shares have a Gaussian smearing of 0.1 eV. The PAW data and the cutoff, of 561 eV, are the defaults of the DFT code."]}, "run_times": {"this_property": ["r²SCAN single point (12 atoms, 240 k-points, spin-polarised): 53 s on 4 vCPUs (Intel Xeon).", "NumPy and SciPy, dipolar sum over the spin density: 10 s on 4 vCPUs (Intel Xeon).", "r²SCAN single point with force-theorem magnetic anisotropy, continued from the converged state, 2 runs (12 atoms, 240 k-points, spin-polarised): 15 min (1,920-point k-mesh for the non-self-consistent bands) and 31 min (6,480-point k-mesh for the non-self-consistent bands) on 4 vCPUs (Intel Xeon).", "Together these used 3.1 vCPU-hours."]}}